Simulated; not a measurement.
{"formula": "Bi2Se3", "space_group": "R-3m", "property": "a dopant's or impurity's charge states, levels and formation energy", "of": {"defect": "Fe on Bi's site"}, "series": ["Guests on Bi's site in Bi2Se3 (R-3m)", "Fe on Bi's site in different crystals"], "results": {"r²SCAN+rVV10": {"method": {"name": "r²SCAN+rVV10 supercell at one k-point, searched from several starting structures in PBEsol, corrected for its size, and set against HSE06's band edges, with the energies of the states that are stable or nearly so from a larger supercell of 95 atoms at four k-points", "program": "VASP 6.6.1 for the supercells and the alignment of the band edges, and our DFT code for the host's permittivities, gap in HSE06 and competing phases, with our own scripts for the search, the relaxations and the size correction", "known_error": "As it's run here, against 45 measured levels of 3d metals on a site (19 in Si or Ge), this method was 0.21 eV off on average, or 17% of the gap (101% at worst), and mostly too high, where guessing mid-gap is 24% off. Any that it didn't find in the gap (8) count as at its edge. That missed our pass mark, since it often mistook the change from one guest to another. As it's run here, 30 levels of 3d metals were 0.19 eV from measured ones on average, or 22% of their mean depth, and mostly too high. Any that it didn't find in the gap (1) count as at its edge. For impurities of all sorts it missed our pass mark in Ge, since it lacked over a fifth of the levels and it often mistook the change from one guest to another: 29 levels were 24% of the gap off on average, and mostly too high. The tests of the method as it's run here weren't blind: the calculation, and our rules for which values count, were refined after results on those cases had been seen, though nothing was fitted to them. With earlier builds and no larger supercell, a blind test passed our mark on 28 levels of Ti to Cu, nearly all in tetrahedral semiconductors, whose depths were 0.18 eV from measured ones on average (21% of the mean depth), though both in gaps of over 3.5 eV were 0.8 eV too high. Formation energies were checked only for 8 interstitial 3d metals in Si, and were 0.43 eV (16%) from measured ones on average, and mostly too low.", "formation_energies": "They are VASP's, all lowered by 0.03 eV, which is our DFT code's difference from it on single points at a charge of 0, each with its own elements. That is because VASP's PAW files here are lighter."}, "values": {"host_band_gap_in_HSE06_eV": 0.81, "stable_charges": [0, -1], "further_charges_may_be_stable": true, "transition_levels": [{"charges": "0/-1", "above_valence_band_eV": 0.59, "below_conduction_band_eV": 0.22}], "formation_energy_with_fermi_level_at_valence_band_top_eV": {"+3": 1.3, "+1": 0.96, "0": 0.72, "-1": 1.31}, "formation_energy_with_fermi_level_in_mid_gap_eV": 0.72, "growth_for_these_energies": {"favours_the_defect": "most", "chemical_potentials_from_elements_at_0_K_eV": {"Fe": -0.64, "Bi": -0.81}, "in_equilibrium_with": ["solid FeSe₂ from the Materials Project", "solid Fe₅Se₆ from our own calculations"]}, "unpaired_electrons": {"0": 5, "-1": 4}, "capture_of_a_carrier": {"check_of_the_relaxation_energy": {"method": "r²SCAN+rVV10 in VASP, on its own structures, corrected for each cell's size", "in_the_first_supercell_at_one_k_point_eV": 0.16, "in_95_atoms_with_four_k_points_eV": 0.17}, "charge_before": -1, "captures": "hole", "zero_phonon_line_eV": 0.59, "relaxation_energy_eV": 0.16, "mean_phonon_energy_meV": 18, "huang_rhys_factor": 8.9, "classical_barrier_to_nonradiative_capture_eV": 0.28, "emission_peak_if_radiative_eV": 0.43, "emission_width_at_300_K_eV": 0.22}}, "bader_charges": {"method": "Bader's partition of r²SCAN+rVV10's density in our DFT code, on VASP's structures and spins, in units of e. They are usually much smaller than formal charges.", "by_the_cell's_charge": {"0": {"guest": 1.16, "atom_that_it_replaces": 1.11, "nearest_neighbours": [{"element": "Se", "count": 6, "mean_charge": -0.79, "in_the_perfect_crystal": -0.78}]}, "−1": {"guest": 1.01, "atom_that_it_replaces": 1.11, "nearest_neighbours": [{"element": "Se", "count": 6, "mean_charge": -0.82, "in_the_perfect_crystal": -0.78}]}}}, "second_code": {"method": "Our DFT code repeated the stable states in r²SCAN+rVV10 as single points on VASP's structures and spins, with its own PAW files and its own energies of the elements. It then searched each for a lower electronic state, with the spin free and the atoms held. The structures, the band edges, any change in a larger supercell and any hydrogen-like estimate are taken from the first calculation, so those aren't checked.", "levels_above_valence_band": {"(0/−1)": {"VASP_eV": 0.59, "dft_eV": 0.58, "difference_as_percent_of_the_gap": -1.0}}, "formation_energy_from_the_elements_in_mid_gap": {"VASP_eV": 0.93, "dft_eV": 0.9, "difference_as_percent": -3.2}, "search_by_charge": {"0": "It found no state more than 0.05 eV lower.", "−1": "It found no state more than 0.05 eV lower."}}}, "HSE06": {"method": {"name": "HSE06 supercell at one k-point, with the atoms relaxed from where r²SCAN+rVV10 left them after a search in PBEsol, and corrected for its size, with r²SCAN+rVV10's changes of energy in a larger supercell of 95 atoms at four k-points", "program": "Our DFT code, after the semilocal runs in VASP 6.6.1, with our own scripts for the search, the relaxations and the size correction", "known_error": "As it's run here, against 45 measured levels of 3d metals on a site (19 in Si or Ge), this method was 0.18 eV off on average, or 16% of the gap (101% at worst), where guessing mid-gap is 24% off. Any that it didn't find in the gap (7) count as at its edge. That missed our pass mark, since it often mistook the change from one guest to another. As it's run here, 30 levels of 3d metals were 0.18 eV from measured ones on average, or 21% of their mean depth. Any that it didn't find in the gap (5) count as at its edge. For impurities of all sorts it missed our pass mark in Ge, since it lacked over a fifth of the levels and it often mistook the change from one guest to another: 30 levels were 24% of the gap off on average, and mostly too high. The tests of the method as it's run here weren't blind: the calculation, and our rules for which values count, were refined after results on those cases had been seen, though nothing was fitted to them."}, "values": {"host_band_gap_eV": 0.84, "stable_charges": [0, -1], "transition_levels": [{"charges": "0/-1", "above_valence_band_eV": 0.21, "below_conduction_band_eV": 0.63}], "capture_of_a_carrier": {"check_of_the_relaxation_energy": {"method": "r²SCAN+rVV10 in VASP, on its own structures, corrected for each cell's size", "in_the_first_supercell_at_one_k_point_eV": 0.2, "in_95_atoms_with_four_k_points_eV": 0.16}, "charge_before": 0, "captures": "electron", "zero_phonon_line_eV": 0.63, "relaxation_energy_eV": 0.26, "mean_phonon_energy_meV": 18, "huang_rhys_factor": 14.3, "classical_barrier_to_nonradiative_capture_eV": 0.13, "emission_peak_if_radiative_eV": 0.37, "emission_width_at_300_K_eV": 0.28}}}, "DD-RSH-CAM": {"method": {"name": "DD-RSH-CAM supercell at one k-point, with the atoms relaxed from where r²SCAN+rVV10 left them after a search in PBEsol, and also from where the other hybrid did, and corrected for its size, with r²SCAN+rVV10's changes of energy in a larger supercell of 95 atoms at four k-points", "program": "Our DFT code, after the semilocal runs in VASP 6.6.1, with our own scripts for the search, the relaxations and the size correction", "known_error": "As it's run here, against 42 measured levels of 3d metals on a site (19 in Si or Ge), this method was 0.23 eV off on average, or 19% of the gap (89% at worst), where guessing mid-gap is 24% off. Any that it didn't find in the gap (7) count as at its edge. That missed our pass mark, since it often mistook the change from one guest to another. It gave no value for 3 more. As it's run here, 27 levels of 3d metals were 0.44 eV from measured ones on average, or 51% of their mean depth. We count that as a miss. Any that it didn't find in the gap (7) count as at its edge. It gave no value for 3 more, which may be the harder ones. For impurities of all sorts it missed our pass mark in Ge, since it lacked over a fifth of the levels and it often mistook the change from one guest to another: 30 levels were 23% of the gap off on average, and mostly too high. The tests of the method as it's run here weren't blind: the calculation, and our rules for which values count, were refined after results on those cases had been seen, though nothing was fitted to them."}, "values": {"host_band_gap_eV": 0.75, "stable_charges": [0, -1], "transition_levels": [{"charges": "0/-1", "above_valence_band_eV": 0.15, "below_conduction_band_eV": 0.6}], "capture_of_a_carrier": {"check_of_the_relaxation_energy": {"method": "r²SCAN+rVV10 in VASP, on its own structures, corrected for each cell's size", "in_the_first_supercell_at_one_k_point_eV": 0.2, "in_95_atoms_with_four_k_points_eV": 0.16}, "charge_before": 0, "captures": "electron", "zero_phonon_line_eV": 0.6, "relaxation_energy_eV": 0.31, "mean_phonon_energy_meV": 17, "huang_rhys_factor": 18.0, "classical_barrier_to_nonradiative_capture_eV": 0.06, "emission_peak_if_radiative_eV": null, "emission_width_at_300_K_eV": null}}}}, "formation_energy_from_the_elements_in_mid_gap": {"about": "The guest comes from its element at 0 K, and any atom that it replaces returns to its own, so no compound limits their chemical potentials. The Fermi level is in the middle of HSE06's gap, and each method has its own lowest charge there. The elements have r²SCAN's structures and magnetic orders in each method, but for weak moments and moves worth under 0.05 eV, and any change that r²SCAN found in a larger supercell is added in each. Unless it's noted otherwise, the r²SCAN and rev-vdW-DF2 values are VASP's, shifted by our DFT code's difference from it on single points in r²SCAN. The HSE06 value comes from the same code and supercells as its levels, with no dispersion forces. The rev-vdW-DF2 value comes from single points in VASP on r²SCAN's structures and spins, at each charge within 0.5 eV of the lowest in r²SCAN. HSE06's and rev-vdW-DF2's formation energies haven't been checked against measurements. The charge in mid-gap is 0 in r²SCAN+rVV10, −1 in HSE06, 0 in rev-vdW-DF2. HSE06's value rests on elemental Fe, and a hybrid is poorly suited to a magnetic metal.", "r²SCAN+rVV10": {"program": "VASP, shifted towards our DFT code", "charge": 0, "energy_eV": 0.9}, "HSE06": {"program": "our DFT code", "charge": -1, "energy_eV": 0.01, "by_charge_with_fermi_level_at_valence_band_top_eV": {"0": 0.22, "−1": 0.43}}, "rev-vdW-DF2": {"program": "VASP, shifted towards our DFT code", "charge": 0, "energy_eV": 1.2}, "agreement": {"on_the_sign": "too near zero to tell", "spread_eV": 1.19, "spread_as_percent_of_the_mean_size": 169}}, "explaining_quantities": {"about": "These are for the first supercell, and the charges that came out stable, except those whose energy is only an estimate. Each functional relaxes from the last one's structure, and stops once it's predicted to gain under 8 meV more (16 in r²SCAN, after its first step), so distances may be a few hundredths of an Å off its own minimum, or still the last one's. One k-point can split bonds that should be equal, by as much as 6% for a soft centre in a narrow gap, and so a splitting of that size doesn't show a real distortion. A guest's move off its site may be false too. Orbitals are Kohn–Sham ones at the supercell's one k-point, which misses the band edges, and count from that functional's own valence-band top with no correction for the cell's charge, so they aren't transition levels. The nearest atoms needn't all be bonded.", "host_band_edges_on_r²SCAN+rVV10's_structure_with_the_mean_potentials_aligned": {"r²SCAN+rVV10": {"valence_band_top_eV": 0.0, "conduction_band_bottom_eV": 0.59}, "HSE06": {"valence_band_top_eV": -0.17, "conduction_band_bottom_eV": 0.64}}, "host_static_permittivity_in_r²SCAN_principal_values": [14.5, 81.7, 81.7], "r²SCAN+rVV10": {"moments_and_shares": "within VASP's atomic spheres", "nearest_atoms_of_the_replaced_atom_Å": {"Se": [2.84, 2.85, 2.86, 3.07, 3.07, 3.07]}, "by_charge": {"0": {"nearest_atoms_Å": {"Se": [2.52, 2.56, 2.56, 2.73, 2.73, 2.91]}, "guest_off_its_site_Å": 0.15, "largest_move_of_a_host_atom_Å": 0.41, "the_cell's_moment_μB": 5, "moment_on_the_guest_μB": 3.73, "highest_filled_orbital": {"eV": -0.31, "percent_on_the_guest": 1}, "lowest_empty_orbital": {"eV": 0.58, "percent_on_the_guest": 82}}, "-1": {"nearest_atoms_Å": {"Se": [2.61, 2.62, 2.63, 2.79, 2.81, 2.85]}, "guest_off_its_site_Å": 0.17, "largest_move_of_a_host_atom_Å": 0.34, "the_cell's_moment_μB": 4, "moment_on_the_guest_μB": 3.46, "highest_filled_orbital": {"eV": 0.45, "percent_on_the_guest": 86}, "lowest_empty_orbital": {"eV": 1.1, "percent_on_the_guest": 8}}}}, "HSE06": {"moments_and_shares": "Hirshfeld's and Voronoi's, in our DFT code", "nearest_atoms_of_the_replaced_atom_Å": {"Se": [2.84, 2.84, 2.85, 3.06, 3.06, 3.07]}, "by_charge": {"0": {"nearest_atoms_Å": {"Se": [2.54, 2.57, 2.57, 2.71, 2.72, 2.87]}, "guest_off_its_site_Å": 0.18, "largest_move_of_a_host_atom_Å": 0.4, "the_cell's_moment_μB": 5, "moment_on_the_guest_μB": 3.92, "highest_filled_orbital": {"eV": -0.32, "percent_on_the_guest": 0}, "lowest_empty_orbital": {"eV": 1.26, "percent_on_the_guest": 22}}, "-1": {"nearest_atoms_Å": {"Se": [2.64, 2.64, 2.65, 2.8, 2.83, 2.87]}, "guest_off_its_site_Å": 0.16, "largest_move_of_a_host_atom_Å": 0.3, "the_cell's_moment_μB": 4, "moment_on_the_guest_μB": 3.61, "highest_filled_orbital": {"eV": -0.31, "percent_on_the_guest": 1}, "lowest_empty_orbital": {"eV": 1.4, "percent_on_the_guest": 1}}}}, "DD-RSH-CAM": {"moments_and_shares": "Hirshfeld's and Voronoi's, in our DFT code", "nearest_atoms_of_the_replaced_atom_Å": {"Se": [2.84, 2.84, 2.85, 3.07, 3.07, 3.07]}, "by_charge": {"0": {"nearest_atoms_Å": {"Se": [2.61, 2.61, 2.62, 2.69, 2.69, 2.75]}, "guest_off_its_site_Å": 0.24, "largest_move_of_a_host_atom_Å": 0.37, "the_cell's_moment_μB": 5, "moment_on_the_guest_μB": 4.22, "highest_filled_orbital": {"eV": -0.35, "percent_on_the_guest": 0}, "lowest_empty_orbital": {"percent_on_the_guest": 5}}, "-1": {"nearest_atoms_Å": {"Se": [2.67, 2.68, 2.69, 2.83, 2.85, 2.89]}, "guest_off_its_site_Å": 0.15, "largest_move_of_a_host_atom_Å": 0.27, "the_cell's_moment_μB": 4, "moment_on_the_guest_μB": 3.77, "highest_filled_orbital": {"eV": -0.34, "percent_on_the_guest": 0}, "lowest_empty_orbital": {"eV": 1.31, "percent_on_the_guest": 1}}}}}, "structure": {"host": {"relaxed_in": "r²SCAN+rVV10", "relaxed_by": "our DFT code", "cell": {"a": 4.145, "c": 29.28}, "sites": [["Bi", "6c", 0, 0, 0.3994], ["Se", "3a", 0, 0, 0], ["Se", "6c", 0, 0, 0.2143]], "starting_structure": "a measured one from the Crystallography Open Database"}, "defect_in_r²SCAN+rVV10": {"supercell_vectors_Å": [[-10.362, 3.589, 0.0], [-4.145, -4.786, -9.76], [-6.217, -5.982, 9.76]], "the_16_nearest_atoms_from_the_guest_by_charge_Å": {"0": [["Se", 1.77, -1.03, 1.47], ["Se", -0.07, 2.11, 1.44], ["Se", -1.86, -1.0, 1.45], ["Se", 1.82, 1.12, -1.69], ["Se", -0.06, -2.16, -1.68], ["Se", -2.02, 1.17, -1.74], ["Bi", 4.04, 0.03, 0.12], ["Bi", 2.0, -3.53, 0.13], ["Bi", 1.99, 3.56, 0.12], ["Bi", -2.1, -3.5, 0.14], ["Bi", -2.12, 3.56, 0.12], ["Bi", -4.16, 0.04, 0.12], ["Bi", 2.01, -1.17, -3.72], ["Bi", -2.14, -1.17, -3.72], ["Bi", -0.07, 2.43, -3.74], ["Se", -0.05, -4.73, 1.69]], "-1": [["Se", -1.84, -1.08, 1.51], ["Se", 1.84, -1.09, 1.51], ["Se", -0.01, 2.16, 1.5], ["Se", 1.92, 1.11, -1.69], ["Se", -1.95, 1.12, -1.7], ["Se", 0.0, -2.27, -1.72], ["Bi", 2.01, 3.51, 0.17], ["Bi", 4.06, -0.03, 0.16], ["Bi", -2.05, 3.51, 0.17], ["Bi", -4.07, -0.01, 0.18], ["Bi", -2.04, -3.53, 0.18], ["Bi", 2.05, -3.54, 0.17], ["Bi", 2.06, -1.21, -3.66], ["Bi", -2.08, -1.21, -3.68], ["Bi", 0.0, 2.38, -3.7], ["Se", 4.12, 2.38, 1.71]]}}}, "notes": {"on all the methods": ["Charges from +3 to −3 were calculated, in a supercell of 50 atoms whose images lie 11.0 Å apart. There, at one mean-value k-point, away from Γ, VASP relaxed 82 defect structures with PBEsol, and then, with r²SCAN+rVV10, the best at each charge that the defect held. A relaxation stops, often at its first step in the second functional, once it is predicted to gain under 4 meV more in the first or 8 meV in the second (16 after its first step), and that gain is counted. One that runs out of steps may have up to 50 meV left. The size correction (after Kumagai and Oba) uses a static permittivity of 15 to 82 by axis. Of the structures in PBEsol, 24 began from random distortions, at charges of +2, +1, 0 and −1. Where PBEsol left other forms near the best there, the lowest few were relaxed in r²SCAN+rVV10 too. Last, five in PBEsol began from the best structure of a nearby charge. That stage found no clearly lower state that is counted. Since the first supercell's size can decide between close structures, one more of them, at a charge of −1, was relaxed in r²SCAN+rVV10 in a larger one too. No clearly lower state came of that. Afterwards the best structure was relaxed again in r²SCAN+rVV10 with another net moment: 2 μB at +3 and 4 μB at +3. Such starting structures were picked by the spins that a hybrid or a second code had found in a first pass, by close d orbitals, or by the next charge's new spin. That gave a lower state, in the first supercell by 1.12 eV at +3 (from 0 to 4 μB).", "Only the nearest neighbours are listed, so longer bonds may be left out.", "Every value leaves out spin–orbit coupling, which in r²SCAN+rVV10 narrows the host's gap by 0.55 eV (91%).", "The host was relaxed with its symmetry kept. On a coarser k-mesh that both codes took, VASP's gap with the supercell's PAW files differs from our DFT code's in HSE06 by +0.001 eV (+0.1%), and in DD-RSH-CAM by +0.022 eV (+3.0%).", "DD-RSH-CAM's share of exact exchange comes from the electronic permittivity in r²SCAN, and wasn't made self-consistent. Fitted to the screening in the random-phase approximation on r²SCAN's bands, its inverse range is 1.19 Å⁻¹.", "Spin–orbit coupling closes the host's gap in r²SCAN, or nearly does, and may invert its bands, so that gap's change may understate how far the edges move.", "The search can still miss a lower structure. In 91 settled defects of a random sample, twelve further random starting structures at each charge that they held lowered the least energy at some Fermi level by over 0.1 eV in 11, in r²SCAN's first supercell. The median of those falls was 0.4 eV (17% of the gap), and the largest 1.9 eV. Counting unstable charges too, 27 of 424 states fell by over 0.1 eV. This record's values include no such further random structures.", "To scale any error here, 0.1 eV is 12% of this crystal's gap in HSE06. The tests and other runs of ours that the methods' notes cite mostly used earlier builds of the programs."], "on r²SCAN+rVV10": ["Aligned by the mean electrostatic potential, HSE06's valence-band top lies 0.17 eV below r²SCAN+rVV10's, and its conduction-band bottom 0.05 eV above r²SCAN+rVV10's, whose gap is 0.59 eV with the supercell's settings. Unless it is said below, a deep level stays put while those edges move, so its depth changes by that edge's shift.", "With r²SCAN+rVV10, VASP also relaxed the states that are stable or nearly so in a larger supercell, of 95 atoms whose images lie 14.3 Å apart, and corrected them likewise. That changed their energies by +0.39 eV at +3, +0.18 eV at +1, +0.10 eV at 0 and +0.10 eV at −1. In that cell they and the perfect crystal were last relaxed with four k-points in place of one, which by itself changed their energies by up to 0.17 eV. But at +1 the run with four can't be used, as it didn't finish, moved the far atoms too or brought one of the defect's levels into a band. So the energy there is less sure, and takes that change from the nearest charge that has its own. The results include those changes, while the structures and the relaxation that follows a capture are the first cell's. Any other charge takes the change of the nearest one that was repeated. Counting from the valence-band top, the first cell alone gave (0/−1) at 0.59 eV. A still larger cell might move the formation energy by up to as much again, either way.", "No positive state was found to be stable in the gap (though the crossing (+1/0) lies only 0.24 eV inside the valence band).", "At a charge of −1, with four unpaired electrons and 92% of the atoms' spin on one Fe, it has 6 Se at 2.61 to 2.85 Å, where Bi had 6 Se at 2.85 to 3.08 Å. At a charge of 0, with five unpaired electrons and 83% of the atoms' spin on one Fe, it has 6 Se at 2.52 to 2.91 Å, where Bi had 6 Se at 2.85 to 3.08 Å.", "At a charge of −1 the defect can capture a hole from the valence-band top, which frees 0.59 eV. The atoms then move, by 2.3 amu^½ Å in mass-weighted distance, and give 0.16 eV to phonons, so the emission peaks at 0.43 eV. Of that relaxation, 0.07 eV is the correction for the cell's size, mostly for the ions' polarisation beyond it. The motion and its forces are only those within the cell. By the forces that set off that motion, the phonons' mean energy is 18 meV, and so the Huang–Rhys factor is 8.9. That makes the band 0.13 eV wide at half its height in the cold, and 0.22 eV at 300 K. The two states' parabolas cross 0.28 eV up, which is the classical barrier to capture without light. Any error in HSE06's gap passes into these energies. Stiff modes rule the phonons' mean energy, so the Huang–Rhys factor is a lower bound. This isn't the light of a transition within Fe's own d or f shells, which wasn't calculated. In our tests of an earlier version of this method in GaN, emission peaks were 0.15 to 0.9 eV too low, or 4 to 26% of its gap.", "Where Fe has a partly filled d or f shell, its levels are less sure, since r²SCAN misplaces such a shell. At a charge of +3 a state with two unpaired electrons lay lowest in PBEsol, but had some of its charge in a band. So the one that was kept, with four unpaired electrons, may be an excited state, and that charge more stable than it seems.", "The chemical potentials rest on energies at 0 K in r²SCAN+rVV10, by our DFT code, of the elements, the host and any competing phases, each relaxed within its symmetry and searched for lower magnetic states in small cells. Those phases were picked from lists of known and predicted crystals by earlier calculations and learned potentials' estimates, so one may have been missed. Unmeasured cells that seem to be only the host with a little of the guest weren't counted.", "The potentials depend on a compound of which our lists have no measured structure. If it isn't really so stable, the defect would usually cost less."], "on HSE06": ["Our DFT code then relaxed the perfect cell and eight of the defect's structures in HSE06, on the same lattice but without dispersion forces. The perfect cell's atoms moved by up to 0.03 Å, which gained 0.04 eV, and the defect's structures were given the same moves beforehand. The valence-band top and the gap of 0.84 eV are HSE06's by our DFT code for the crystal's own cell, whose atoms were relaxed likewise, but on a k-mesh and with its symmetry kept. That widened the gap by 0.03 eV.", "At each structure's end our DFT code searched for a lower electronic state, with the net spin free. The atoms were held in that search, so it can miss a state that is lower only once they have moved. For the states that count it found none more than 0.03 eV lower.", "With r²SCAN+rVV10, VASP also relaxed the states that are stable or nearly so in a larger supercell, of 95 atoms whose images lie 14.3 Å apart, and corrected them likewise. That changed their energies by +0.39 eV at +3, +0.18 eV at +1, +0.10 eV at 0 and +0.10 eV at −1. In that cell they and the perfect crystal were last relaxed with four k-points in place of one, which by itself changed their energies by up to 0.17 eV. But at +1 the run with four can't be used, as it didn't finish, moved the far atoms too or brought one of the defect's levels into a band. So the energy there is less sure, and takes that change from the nearest charge that has its own. HSE06 wasn't run in that cell, and its energies at those charges are given the same changes. Any other charge takes the change of the nearest one that was repeated.", "As the Fermi level rises through the gap, the defect's charge goes from 0 to −1. (0/−1) lies 0.21 eV above the valence-band top and 0.63 eV below the conduction-band bottom. No positive state was found to be stable in the gap (though the crossing (+3/0) lies only 0.13 eV inside the valence band).", "Counting from the valence-band top, the study from r²SCAN+rVV10's energies, in HSE06's gap of 0.81 eV on r²SCAN's structure, has (0/−1) at 0.59 eV.", "At a charge of −1, with four unpaired electrons and 90% of the atoms' spin on one Fe, it has 6 Se at 2.64 to 2.87 Å, where Bi had 6 Se at 2.84 to 3.07 Å. At a charge of 0, with five unpaired electrons and 78% of the atoms' spin on one Fe, it has 6 Se at 2.54 to 2.87 Å, where Bi had 6 Se at 2.84 to 3.07 Å.", "In HSE06 some of the charge is in a band at a charge of +2, so that state is left out.", "The defect's own relaxation in HSE06 gained 0.04 eV at +3, 0.05 eV at +1, 0.03 eV at 0 and 0.02 eV at −1.", "At a charge of 0 the defect can capture an electron from the conduction-band bottom, which frees 0.63 eV. The atoms then move, by 2.5 amu^½ Å in mass-weighted distance, and give 0.26 eV to phonons, so the emission peaks at 0.37 eV. Of that relaxation, 0.09 eV is the correction for the cell's size, mostly for the ions' polarisation beyond it. The motion and its forces are only those within the cell. By the forces that set off that motion, the phonons' mean energy is 18 meV, and so the Huang–Rhys factor is 14. That makes the band 0.16 eV wide at half its height in the cold, and 0.28 eV at 300 K. The two states' parabolas cross 0.13 eV up, which is the classical barrier to capture without light. Any error in HSE06's gap passes into these energies. Stiff modes rule the phonons' mean energy, so the Huang–Rhys factor is a lower bound. This isn't the light of a transition within Fe's own d or f shells, which wasn't calculated. This hybrid's light, as it's calculated here, wasn't checked against measurement.", "Where Fe has a partly filled d or f shell, its levels are less sure, since its starting structures and spins come from semilocal functionals, and a hybrid too can misplace such a shell."], "on DD-RSH-CAM": ["Our DFT code then relaxed the perfect cell and nine of the defect's structures in DD-RSH-CAM, on the same lattice but without dispersion forces. The perfect cell's atoms moved by up to 0.01 Å, which gained 0.01 eV, and the defect's structures were given the same moves beforehand. The valence-band top and the gap of 0.75 eV are DD-RSH-CAM's by our DFT code for the crystal's own cell, whose atoms were relaxed likewise, but on a k-mesh and with its symmetry kept. That widened the gap by 0.02 eV. DD-RSH-CAM's share of exact exchange falls from 100% at short range to 6% at long range, which is the inverse of the crystal's electronic permittivity, and is half way between at 0.4 Å.", "At each structure's end our DFT code searched for a lower electronic state, with the net spin free. The atoms were held in that search, so it can miss a state that is lower only once they have moved. For the states that count it found none more than 0.03 eV lower.", "At a charge of +1 the defect was also relaxed from the structure and spin that it has in HSE06, which gave no clearly lower state that it holds tightly.", "With r²SCAN+rVV10, VASP also relaxed the states that are stable or nearly so in a larger supercell, of 95 atoms whose images lie 14.3 Å apart, and corrected them likewise. That changed their energies by +0.39 eV at +3, +0.18 eV at +1, +0.10 eV at 0 and +0.10 eV at −1. In that cell they and the perfect crystal were last relaxed with four k-points in place of one, which by itself changed their energies by up to 0.17 eV. But at +1 the run with four can't be used, as it didn't finish, moved the far atoms too or brought one of the defect's levels into a band. So the energy there is less sure, and takes that change from the nearest charge that has its own. DD-RSH-CAM wasn't run in that cell, and its energies at those charges are given the same changes. Any other charge takes the change of the nearest one that was repeated.", "As the Fermi level rises through the gap, the defect's charge goes from 0 to −1. (0/−1) lies 0.15 eV above the valence-band top and 0.60 eV below the conduction-band bottom. No positive state was found to be stable in the gap.", "Counting from the valence-band top, the study from r²SCAN+rVV10's energies, in HSE06's gap of 0.8 eV, has (0/−1) at 0.59 eV. That puts (0/−1) 0.22 eV below HSE06's conduction-band bottom.", "At a charge of −1, with four unpaired electrons and 94% of the atoms' spin on one Fe, it has 6 Se at 2.67 to 2.89 Å, where Bi had 6 Se at 2.85 to 3.08 Å. At a charge of 0, with five unpaired electrons and 84% of the atoms' spin on one Fe, it has 6 Se at 2.61 to 2.75 Å, where Bi had 6 Se at 2.85 to 3.08 Å.", "In DD-RSH-CAM some of the charge is in a band at a charge of +3, +2 and +1, so those are left out.", "The defect's own relaxation in DD-RSH-CAM gained 0.06 eV at 0 and 0.06 eV at −1.", "At a charge of 0 the defect can capture an electron from the conduction-band bottom, which frees 0.60 eV. The atoms then move, by 2.9 amu^½ Å in mass-weighted distance, and give 0.31 eV to phonons, so the emission peaks at 0.28 eV. Of that relaxation, 0.10 eV is the correction for the cell's size, mostly for the ions' polarisation beyond it. The motion and its forces are only those within the cell. By the forces that set off that motion, the phonons' mean energy is 17 meV, and so the Huang–Rhys factor is 18. That makes the band 0.17 eV wide at half its height in the cold, and 0.31 eV at 300 K. The two states' parabolas cross 0.06 eV up, which is the classical barrier to capture without light. Any error in DD-RSH-CAM's gap passes into these energies. Stiff modes rule the phonons' mean energy, so the Huang–Rhys factor is a lower bound. This isn't the light of a transition within Fe's own d or f shells, which wasn't calculated. By these energies so much of what the capture frees goes to phonons that it would hardly give light, so its peak and width are only for information. This hybrid's light, as it's calculated here, wasn't checked against measurement.", "Where Fe has a partly filled d or f shell, its levels are less sure, since its starting structures and spins come from semilocal functionals, and a hybrid too can misplace such a shell."]}, "run_times": ["HSE06 single point, with a search for lower states, in our DFT code, 2 runs (50 atoms): 582 to 1,364 s each on 8 vCPUs (AMD EPYC, Intel Xeon).", "HSE06 relaxation, with a search for lower states, in our DFT code, 9 runs (50 atoms): 364 to 5,875 s each on 8 vCPUs (AMD EPYC, Intel Xeon).", "HSE06 band edges of the host in our DFT code, 2 runs (5 atoms): 9 to 12 s each on 16 vCPUs (AMD EPYC).", "HSE06 relaxation of the host's own cell in our DFT code (5 atoms): 45 s on 8 vCPUs (Intel Xeon).", "DD-RSH-CAM single point, with a search for lower states, in our DFT code, 2 runs (50 atoms): 418 to 5,038 s each on 8 vCPUs (AMD EPYC).", "DD-RSH-CAM relaxation, with a search for lower states, in our DFT code, 10 runs (50 atoms): 324 to 18,778 s each on 8 vCPUs (AMD EPYC, Intel Xeon).", "DD-RSH-CAM band edges of the host in our DFT code, 2 runs (5 atoms): 12 to 19 s each on 16 vCPUs (AMD EPYC).", "DD-RSH-CAM relaxation of the host's own cell in our DFT code (5 atoms): 32 s on 8 vCPUs (AMD EPYC).", "HSE06 single point of a reference in our DFT code, 2 runs (1 to 2 atoms): 22 to 43 s each on 8 vCPUs (AMD EPYC).", "r²SCAN+rVV10 single point, with a search for lower states, in our DFT code, 3 runs (50 atoms): 133 to 240 s each on 8 vCPUs (AMD EPYC, Intel Xeon).", "r²SCAN+rVV10 single point of a reference in our DFT code, 2 runs (1 to 2 atoms): 4 s each on 8 vCPUs (AMD EPYC)."]}